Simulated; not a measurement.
{"formula": "CaPtGa2Al", "space_group": "Imm2", "property": "Bader charges", "method": {"name": "r²SCAN, with Bader's analysis of the density", "program": "our DFT code", "known_error": "In our tests on over 100 crystals, our DFT code's and VASP's mean charges of an element differed by 0.01 e in the median, and by about 0.3 e at most, in perchlorates, where our DFT code's match a calculation with all the electrons."}, "notes": ["Sites are numbered by element in the order of the structure's list, and are given only where an element's atoms differ by 0.05 e or more.", "A Bader charge is not an oxidation state: in a salt it's usually smaller, and in an alloy it also counts how the atoms share the space.", "Our own script averages the atoms' charges, and gives any maximum of the density on a bond between two like atoms of a non-metal or metalloid to those atoms.", "Electrons between the atoms, as in an electride, count as an atom's unless the density has a maximum there.", "The values leave out spin–orbit coupling."], "structure": {"cell": {"a": 4.147, "b": 4.226, "c": 10.945}, "sites": [["Ca", "2a", 0, 0, 0], ["Pt", "2a", 0, 0, 0.3769], ["Ga", "2a", 0, 0, 0.6037], ["Ga", "2b", 0, 0.5, 0.2503], ["Al", "2b", 0, 0.5, 0.7523]], "relaxed_in": "r²SCAN", "starting_structure": "a calculated one from the Alexandria database"}, "values": {"mean_charges_e": {"Ca": 1.42, "Pt": -2.21, "Ga": -0.38, "Al": 1.55}, "charges_of_unlike_sites_e": {"Ga1": -0.86, "Ga2": 0.11}, "mean_basin_volumes_Å3": {"Ca": 14.0, "Pt": 31.1, "Ga": 20.5, "Al": 9.8}}, "ground_state": {"method": "r²SCAN", "program": "our DFT code", "energy_above_hull_meV_per_atom": 58, "magnetic_order": "none"}, "run_times": {"this_property": ["Our DFT code, r²SCAN single point with Bader charges (5 atoms, 864 k-points): 28 s on 4 vCPUs (AMD EPYC)."]}}